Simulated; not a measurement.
{"property": "energy of a planar fault", "host": "AlN", "host_structure": "zinc-blende", "fault": "twin lamella three spacings thick on (1 1 1)", "series": ["The twin lamella three spacings thick on (1 1 1) in zinc-blende crystals", "Planar faults in zinc-blende AlN"], "definition": "The energy is the excess over the perfect crystal, for each unit of the fault's area. The energy is the whole inclusion's, with both its faces. A negative energy means that the faulted crystal lies below the perfect one.", "method": "r²SCAN, with plane waves and PAW, in a periodic cell of 42 atoms with no vacuum, and one fault in its 53 Å. The stacking defines the structure, so none was searched for. The atoms and the cell relaxed along the normal, keeping the threefold symmetry. The plane waves faded out smoothly about a cutoff of 510 eV, with Gaussian smearing of 0.01 eV, and energies are taken to zero width. It was relaxed on 9×9×1 k-points, and its energy is on 15×15×1. The DFT code's search for lower electronic states ran on each final structure, and included magnetic ones. HSE06, PBEsol and LDA repeated it as single points on r²SCAN's structures, at 480, 480 and 480 eV. The structures were scaled by 1.002 for PBEsol and 0.994 for LDA, which brings the pure host to that functional's own volume. HSE06 took the coarser mesh, and its energies add r²SCAN's change from that to the finer one. TASK gave band edges alone. There is no spin–orbit coupling, and no vibration or temperature. Neighbours are listed out to 2.31 Å, or to 1.22 times the nearest one's distance if that is more.", "known_errors": "Against measured intrinsic, I2 and single Shockley faults in 20 semiconductors, the median error was 10% (6 mJ/m²) in r²SCAN, 11% in HSE06, 18% in PBEsol and 29% in LDA. r²SCAN missed by a factor of 1.7 to 4.6 in ZnO, where it was low, and in GaN, InN, BeO, ZnS and ZnSe, where it was high. Other stackings' energies weren't checked. Cells half as long again moved 14 faults' energies by 1.2 mJ/m² (0.5%) on average, and at most by 9 (2.5%).", "fault_energy_mJ_per_m2": {"r2SCAN": -168, "HSE06": -184, "PBEsol": -155, "LDA": -159}, "agreement": "The methods agree on the sign. They span 29, or 17% of their mean size.", "band_edges": {"about": "These are one-electron levels of the repeated cell, with no exciton. Each shift is from the perfect crystal's edge, aligned by the atoms' potentials midway between faults, and a narrowing over the gap means that the bands overlap. r²SCAN looked for the edges at the crystal's valleys and along lines of the plane's zone, and the other functionals took its best k-points, which are in the cell's first two reciprocal vectors. A share is a level's within 6 Å of a fault's middle, where 24% of the atoms lie. A level that the fault binds weakly or repels depends on the faults' spacing, and on the field that their steps of potential leave between them. A shift away from the gap comes from the repetition, and a lone fault has none. Against 12 measured falls of an exciton's energy at stacking faults, HSE06's narrowing had a median error of 23% (0.03 eV). It was within 15% for six of seven faults in 4H-SiC and 78% too large for the (4,1) fault, and 31 to 52% too small in GaN, ZnO and GaAs. Other boundaries' levels weren't checked. Cells half as long again moved five narrowings by 0.02 eV (14%) on average, and more than doubled 3C-SiC's, which is polar.", "HSE06": {"perfect_gap_eV": 4.544, "narrowing_eV": 0.128, "last_filled_level": {"shift_eV": 0.122, "share_near_a_fault": 0.15, "k_in_the_plane": [0.0, 0.0]}, "first_empty_level": {"shift_eV": -0.007, "share_near_a_fault": 0.03, "k_in_the_plane": [0.5, 0.0]}}, "r2SCAN": {"perfect_gap_eV": 3.943, "narrowing_eV": 0.134, "last_filled_level": {"shift_eV": 0.124, "share_near_a_fault": 0.14, "k_in_the_plane": [0.0, 0.0]}, "first_empty_level": {"shift_eV": -0.01, "share_near_a_fault": 0.03, "k_in_the_plane": [0.5, 0.0]}}, "TASK": {"perfect_gap_eV": 4.663, "narrowing_eV": 0.161, "last_filled_level": {"shift_eV": 0.144, "share_near_a_fault": 0.14, "k_in_the_plane": [0.0, 0.0]}, "first_empty_level": {"shift_eV": -0.017, "share_near_a_fault": 0.03, "k_in_the_plane": [0.5, 0.0]}}, "agreement_on_the_narrowing": "The methods agree on the sign. They span 0.033, or 23% of their mean size."}, "rise_in_an_electron's_potential_energy_across_the_fault_towards_the_cation_face_eV": {"r2SCAN": 0.498, "HSE06": 0.496, "PBEsol": 0.477, "LDA": 0.485}, "at_the_fault_r2SCAN": {"energy_for_each_cell_of_the_plane_meV": -86.6, "area_of_that_cell_ang2": 8.27, "on_the_coarser_mesh_mJ_per_m2": -168, "expansion_along_the_normal_ang": -0.044, "before_relaxing_mJ_per_m2": -161, "layers_by_cubic_or_hexagonal_stacking": "ccccccccchcchcccccccc", "nearest_inequivalent_atoms": [{"element": "N", "height_ang": -5.35, "stacking": "cubic", "neighbours_ang": "4 Al at 1.892", "bader_charge_e": -2.5}, {"element": "Al", "height_ang": -4.72, "stacking": "hexagonal", "neighbours_ang": "1 N at 1.884, 3 N at 1.892", "bader_charge_e": 2.5}, {"element": "N", "height_ang": -2.83, "stacking": "hexagonal", "neighbours_ang": "4 Al at 1.887", "bader_charge_e": -2.5}, {"element": "Al", "height_ang": -2.21, "stacking": "cubic", "neighbours_ang": "3 N at 1.888, 1 N at 1.894", "bader_charge_e": 2.5}, {"element": "N", "height_ang": -0.32, "stacking": "cubic", "neighbours_ang": "4 Al at 1.893", "bader_charge_e": -2.49}, {"element": "Al", "height_ang": 0.31, "stacking": "cubic", "neighbours_ang": "4 N at 1.892", "bader_charge_e": 2.49}, {"element": "N", "height_ang": 2.2, "stacking": "cubic", "neighbours_ang": "4 Al at 1.892", "bader_charge_e": -2.5}, {"element": "Al", "height_ang": 2.83, "stacking": "hexagonal", "neighbours_ang": "1 N at 1.884, 3 N at 1.892", "bader_charge_e": 2.5}, {"element": "N", "height_ang": 4.72, "stacking": "hexagonal", "neighbours_ang": "4 Al at 1.887", "bader_charge_e": -2.5}, {"element": "Al", "height_ang": 5.34, "stacking": "cubic", "neighbours_ang": "3 N at 1.888, 1 N at 1.894", "bader_charge_e": 2.5}]}, "perfect_crystal_r2SCAN": {"space_group": "F-43m (216)", "unstrained_cell_to_which_the_indices_refer": {"a_ang": 4.37, "b_ang": 4.37, "c_ang": 4.37, "alpha": 90.0, "beta": 90.0, "gamma": 90.0}, "bulk_modulus_at_fixed_shape_and_sites_GPa": 210, "unstrained_gap_eV": 3.94, "atoms": [{"element": "N", "neighbours_ang": "4 Al at 1.892", "bader_charge_e": -2.49}, {"element": "Al", "neighbours_ang": "4 N at 1.892", "bader_charge_e": 2.49}]}, "structure_r2SCAN": {"space_group": "P3m1 (156)", "cell_ang": [[3.09, 0.0, 0.0], [1.545, 2.676, 0.0], [0.0, 0.0, 52.941]], "atoms_ang": ["Al 0.000 0.000 0.020", "N 0.000 0.000 1.914", "Al 3.090 1.784 2.543", "N 3.090 1.784 4.437", "Al 1.545 0.892 5.066", "N 1.545 0.892 6.959", "Al 0.000 0.000 7.588", "N 0.000 0.000 9.482", "Al 3.090 1.784 10.111", "N 3.090 1.784 12.005", "Al 1.545 0.892 12.634", "N 1.545 0.892 14.528", "Al 0.000 0.000 15.157", "N 0.000 0.000 17.051", "Al 3.090 1.784 17.680", "N 3.090 1.784 19.574", "Al 1.545 0.892 20.202", "N 1.545 0.892 22.096", "Al 0.000 0.000 22.725", "N 0.000 0.000 24.609", "Al 1.545 0.892 25.228", "N 1.545 0.892 27.122", "Al 3.090 1.784 27.752", "N 3.090 1.784 29.645", "Al 0.000 0.000 30.275", "N 0.000 0.000 32.159", "Al 3.090 1.784 32.778", "N 3.090 1.784 34.672", "Al 1.545 0.892 35.302", "N 1.545 0.892 37.195", "Al 0.000 0.000 37.824", "N 0.000 0.000 39.718", "Al 3.090 1.784 40.347", "N 3.090 1.784 42.241", "Al 1.545 0.892 42.870", "N 1.545 0.892 44.764", "Al 0.000 0.000 45.393", "N 0.000 0.000 47.287", "Al 3.090 1.784 47.916", "N 3.090 1.784 49.809", "Al 1.545 0.892 50.438", "N 1.545 0.892 52.332"]}, "run_times": ["r²SCAN relaxation of the perfect crystal, in the DFT code (2 atoms): 7 s on 8 vCPUs (AMD EPYC).", "r²SCAN relaxation of a fault, with single points of it and of the perfect crystal, in the DFT code (42 atoms): 160 s on 16 vCPUs (AMD EPYC 9755).", "HSE06 single points on r²SCAN's structures, in the DFT code (42 atoms): 1,168 s on 16 vCPUs (Intel Xeon).", "PBEsol search for the perfect crystal's volume, in the DFT code (2 atoms): 5 s on 8 vCPUs (Intel Xeon).", "PBEsol single points on r²SCAN's structures, in the DFT code (42 atoms): 104 s on 16 vCPUs (Intel Xeon).", "LDA search for the perfect crystal's volume, in the DFT code (2 atoms): 5 s on 8 vCPUs (Intel Xeon).", "LDA single points on r²SCAN's structures, in the DFT code (42 atoms): 32 s on 16 vCPUs (AMD EPYC).", "TASK single points on r²SCAN's structures, in the DFT code (42 atoms): 105 s on 16 vCPUs (AMD EPYC 9755)."]}